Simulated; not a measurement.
{"formula": "Zr3Sn2Se8", "space_group": "C2/m", "property": "Mössbauer parameters", "of": {"nucleus": "119Sn"}, "method": {"name": "r²SCAN+rVV10", "program": "dft", "known_error": "In our tests its isomer shifts missed 27 measured ones by 0.12 mm/s on average, and its splittings were typically a quarter off, and too large for tin(II)."}, "notes": ["The parameters are for atoms at rest. Velocities are for the γ ray of 23.87 keV. The splitting has the sign of eQVzz, for the excited level's tabulated quadrupole moment Q of −132 mb (Stone, IAEA, INDC(NDS)-0833, 2021).", "The isomer shift is against CaSnO₃ or SnO₂, from the density at the nucleus by a straight line that is fitted to the measured shifts of 27 sites. How well it ranks similar crystals hasn't been tested.", "Spin–orbit coupling is left out, which can move the gradients at and beside Sn. In our tests it moved some heavy elements' by next to nothing, and Bi's in Bi₂Se₃ by over half."], "caution": "The crystal's structure or ground state is in some doubt; see the notes after the results.", "values": {"sites": {"Sn": {"isomer_shift_mm_per_s": 3.75, "quadrupole_splitting_mm_per_s": -0.7, "Vzz_1e21_V_per_m2": 8.23, "asymmetry": 0.41, "Vzz_axis": "at 86° to its shortest bond (to Se)"}}}, "structure": {"cell": {"a": 14.494, "b": 7.68, "c": 6.749, "beta": 107.25}, "sites": [["Zr", "2a", 0, 0, 0], ["Zr", "4h", 0, 0.2623, 0.5], ["Sn", "4i", 0.2513, 0, 0.8341], ["Se", "4i", 0.1093, 0, 0.3982], ["Se", "4i", 0.3835, 0, 0.5614], ["Se", "8j", 0.1119, 0.2426, 0.9013]], "relaxed_in": "r²SCAN+rVV10", "starting_structure": "a calculated one from the Alexandria database"}, "ground_state": {"method": "r²SCAN+rVV10", "program": "dft", "energy_above_hull_meV_per_atom": 82, "magnetic_order": "none"}, "notes_on_the_results": {"notes": ["By Löwdin's projections, Sn's valence shell holds 1.88 s and 1.61 p electrons, of which the p orbital along the axis of Vzz holds 0.49 electrons, and the two across it 0.56 each on average. These counts move charge from anions to cations, so they compare only between sites with like neighbours, and to about 0.03 electron. In our tests an imbalance of under 0.2 electron followed the gradient poorly. In a few test crystals an s electron was worth about +3.6 mm/s of shift, and a p electron −0.4.", "The remaining notes are on the crystal's structure and ground state.", "At its size, the gap in r²SCAN+rVV10 is typically 20 to 40% too narrow, by our tests, and can be under half the real one."]}, "run_times": {"this_property": ["r²SCAN+rVV10 single point with electric field gradients (13 atoms, 120 k-points): 15 s on 16 vCPUs (AMD EPYC).", "r²SCAN+rVV10 single point (13 atoms, 120 k-points): 19 s on 16 vCPUs (AMD EPYC).", "Together these used 9.1 vCPU-minutes."]}}